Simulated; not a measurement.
{"series": "Ions by the loss of X from Sn(hmds)X, in the gas", "what_changes": "the ligand X", "about": "These values are gathered from the members' own records, and the series may have further members that aren't given here. A pair of members is compared in the methods that have both. The methods disagree on it if two put it in opposite orders, each by more than any stated margin, and it's otherwise too close to tell if one is within that margin. Signs are counted likewise. A percentage is null where the mean size is within the margin. Agreement between methods doesn't show that they're right.", "quantities": [{"quantity": "the threshold at 0 K of dissociative attachment, with the electron on what is lost, in eV", "methods_and_checks": ["A threshold is the least energy that an electron has to bring for the parts at rest, with no barrier or resonance calculated, and a negative one means that the step gives out energy. Single points in PySCF, in a triple-zeta basis with diffuse functions (quadruple zeta for CCSD(T)), on ωB97X-D3(BJ) structures, with a shared spin–orbit shift and, unless the value is vertical, zero-point energy. A member may never have been made. Each ion has the lowest form that any start reached. Other isomers weren't searched for, and may lie lower. Thresholds of attachment aren't checked against measurements."], "members": [{"member": "e⁻ + SnF(hmds) → Sn(hmds) + F⁻ (X = F)", "ωB97M-V": 1.94, "PBE0-D3(BJ)": 1.89, "r²SCAN-D4": 2.0, "B2GP-PLYP-D3(BJ)": 1.88}, {"member": "e⁻ + Sn(hmds)2 → Sn(hmds) + hmds⁻ (X = hmds, bis(trimethylsilyl)amido)", "ωB97M-V": 0.79, "PBE0-D3(BJ)": 0.83, "r²SCAN-D4": 0.69, "B2GP-PLYP-D3(BJ)": 0.9}, {"member": "e⁻ + Sn(hmds)(OH) → Sn(hmds) + OH⁻ (X = OH, hydroxo)", "ωB97M-V": 2.31, "PBE0-D3(BJ)": 2.29, "r²SCAN-D4": 2.33, "B2GP-PLYP-D3(BJ)": 2.26}], "agreement": {"margin": 0.05, "all methods": {"on_each_member's_sign": {"agree": 3, "disagree": 0}, "on_each_pair's_order": {"agree": 3, "disagree": 0}}, "PBE0-D3(BJ) against ωB97M-V": {"on_each_member's_sign": {"agree": 3, "disagree": 0}, "on_each_pair's_order": {"agree": 3, "disagree": 0}, "mean_difference": -0.01, "mean_absolute_difference_as_percent_of_the_mean_size": 2.2, "mean_absolute_difference_in_changes_between_members_as_percent_of_their_mean_size": 5.9}, "r²SCAN-D4 against ωB97M-V": {"on_each_member's_sign": {"agree": 3, "disagree": 0}, "on_each_pair's_order": {"agree": 3, "disagree": 0}, "mean_difference": -0.00667, "mean_absolute_difference_as_percent_of_the_mean_size": 3.6, "mean_absolute_difference_in_changes_between_members_as_percent_of_their_mean_size": 10.5}, "B2GP-PLYP-D3(BJ) against ωB97M-V": {"on_each_member's_sign": {"agree": 3, "disagree": 0}, "on_each_pair's_order": {"agree": 3, "disagree": 0}, "mean_difference": 0.0, "mean_absolute_difference_as_percent_of_the_mean_size": 4.4, "mean_absolute_difference_in_changes_between_members_as_percent_of_their_mean_size": 11.2}}}, {"quantity": "the threshold at 0 K of dissociative ionisation, in eV", "methods_and_checks": ["A threshold is the least energy that an electron has to bring for the parts at rest, with no barrier or resonance calculated, and a negative one means that the step gives out energy. Single points in PySCF, in a triple-zeta basis with diffuse functions (quadruple zeta for CCSD(T)), on ωB97X-D3(BJ) structures, with a shared spin–orbit shift and, unless the value is vertical, zero-point energy. A member may never have been made. Each ion has the lowest form that any start reached. Other isomers weren't searched for, and may lie lower. The check that follows covers only the members that are marked as within it. On 16 measured thresholds of dissociative ionisation (of halomethanes, three hydrides and three carbonyls), ωB97M-V is off by a mean of 0.25 eV (2.1%), which passes the limit of 3% that was set beforehand, as do its trends."], "members": [{"member": "e⁻ + SnF(hmds) → Sn(hmds)⁺ + F + 2 e⁻ (X = F)", "ωB97M-V": 11.0, "PBE0-D3(BJ)": 10.81, "r²SCAN-D4": 11.02, "B2GP-PLYP-D3(BJ)": 10.89}, {"member": "e⁻ + Sn(hmds)2 → Sn(hmds)⁺ + hmds + 2 e⁻ (X = hmds, bis(trimethylsilyl)amido)", "ωB97M-V": 9.12, "PBE0-D3(BJ)": 8.97, "r²SCAN-D4": 8.87, "B2GP-PLYP-D3(BJ)": 9.19}, {"member": "e⁻ + Sn(hmds)(OH) → Sn(hmds)⁺ + OH + 2 e⁻ (X = OH, hydroxo)", "ωB97M-V": 9.73, "PBE0-D3(BJ)": 9.56, "r²SCAN-D4": 9.68, "B2GP-PLYP-D3(BJ)": 9.66}], "agreement": {"margin": 0.05, "all methods": {"on_each_member's_sign": {"agree": 3, "disagree": 0}, "on_each_pair's_order": {"agree": 3, "disagree": 0}}, "PBE0-D3(BJ) against ωB97M-V": {"on_each_member's_sign": {"agree": 3, "disagree": 0}, "on_each_pair's_order": {"agree": 3, "disagree": 0}, "mean_difference": -0.17, "mean_absolute_difference_as_percent_of_the_mean_size": 1.7, "mean_absolute_difference_in_changes_between_members_as_percent_of_their_mean_size": 2.1}, "r²SCAN-D4 against ωB97M-V": {"on_each_member's_sign": {"agree": 3, "disagree": 0}, "on_each_pair's_order": {"agree": 3, "disagree": 0}, "mean_difference": -0.0933, "mean_absolute_difference_as_percent_of_the_mean_size": 1.1, "mean_absolute_difference_in_changes_between_members_as_percent_of_their_mean_size": 14.4}, "B2GP-PLYP-D3(BJ) against ωB97M-V": {"on_each_member's_sign": {"agree": 3, "disagree": 0}, "on_each_pair's_order": {"agree": 3, "disagree": 0}, "mean_difference": -0.0367, "mean_absolute_difference_as_percent_of_the_mean_size": 0.8, "mean_absolute_difference_in_changes_between_members_as_percent_of_their_mean_size": 9.6}}}, {"quantity": "the threshold at 0 K of dissociative attachment, with the electron on what remains, in eV", "methods_and_checks": ["A threshold is the least energy that an electron has to bring for the parts at rest, with no barrier or resonance calculated, and a negative one means that the step gives out energy. Single points in PySCF, in a triple-zeta basis with diffuse functions (quadruple zeta for CCSD(T)), on ωB97X-D3(BJ) structures, with a shared spin–orbit shift and, unless the value is vertical, zero-point energy. A member may never have been made. Each ion has the lowest form that any start reached. Other isomers weren't searched for, and may lie lower. Thresholds of attachment aren't checked against measurements."], "members": [{"member": "e⁻ + SnF(hmds) → Sn(hmds)⁻ + F (X = F)", "ωB97M-V": 4.2, "PBE0-D3(BJ)": 3.98, "r²SCAN-D4": 4.06, "B2GP-PLYP-D3(BJ)": 4.18}, {"member": "e⁻ + Sn(hmds)2 → Sn(hmds)⁻ + hmds (X = hmds, bis(trimethylsilyl)amido)", "ωB97M-V": 2.32, "PBE0-D3(BJ)": 2.14, "r²SCAN-D4": 1.91, "B2GP-PLYP-D3(BJ)": 2.48}, {"member": "e⁻ + Sn(hmds)(OH) → Sn(hmds)⁻ + OH (X = OH, hydroxo)", "ωB97M-V": 2.93, "PBE0-D3(BJ)": 2.73, "r²SCAN-D4": 2.72, "B2GP-PLYP-D3(BJ)": 2.95}], "agreement": {"margin": 0.05, "all methods": {"on_each_member's_sign": {"agree": 3, "disagree": 0}, "on_each_pair's_order": {"agree": 3, "disagree": 0}}, "PBE0-D3(BJ) against ωB97M-V": {"on_each_member's_sign": {"agree": 3, "disagree": 0}, "on_each_pair's_order": {"agree": 3, "disagree": 0}, "mean_difference": -0.2, "mean_absolute_difference_as_percent_of_the_mean_size": 6.3, "mean_absolute_difference_in_changes_between_members_as_percent_of_their_mean_size": 2.1}, "r²SCAN-D4 against ωB97M-V": {"on_each_member's_sign": {"agree": 3, "disagree": 0}, "on_each_pair's_order": {"agree": 3, "disagree": 0}, "mean_difference": -0.253, "mean_absolute_difference_as_percent_of_the_mean_size": 8.0, "mean_absolute_difference_in_changes_between_members_as_percent_of_their_mean_size": 14.4}, "B2GP-PLYP-D3(BJ) against ωB97M-V": {"on_each_member's_sign": {"agree": 3, "disagree": 0}, "on_each_pair's_order": {"agree": 3, "disagree": 0}, "mean_difference": 0.0533, "mean_absolute_difference_as_percent_of_the_mean_size": 2.1, "mean_absolute_difference_in_changes_between_members_as_percent_of_their_mean_size": 9.6}}}]}